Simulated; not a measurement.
{"formula": "YSc2Ni9", "space_group": "R-3m", "property": "Bader charges", "method": {"name": "r²SCAN, with Bader's analysis of the density", "program": "our DFT code", "known_error": "In our tests on over 100 crystals, our DFT code's and VASP's mean charges of an element differed by 0.01 e in the median, and by about 0.3 e at most, in perchlorates, where our DFT code's match a calculation with all the electrons."}, "notes": ["Sites are numbered by element in the order of the structure's list, and are given only where an element's atoms differ by 0.05 e or more.", "A Bader charge is not an oxidation state: in a salt it's usually smaller, and in an alloy it also counts how the atoms share the space.", "Our own script averages the atoms' charges, and gives any maximum of the density on a bond between two like atoms of a non-metal or metalloid to those atoms.", "Electrons between the atoms, as in an electride, count as an atom's unless the density has a maximum there."], "caution": "The crystal's structure or ground state is in some doubt; see the notes after the results.", "structure": {"cell": {"a": 4.837, "c": 23.559}, "sites": [["Y", "3a", 0, 0, 0], ["Sc", "6c", 0, 0, 0.141], ["Ni", "3b", 0, 0, 0.5], ["Ni", "6c", 0, 0, 0.3336], ["Ni", "18h", 0.165, 0.835, 0.249]], "relaxed_in": "r²SCAN", "starting_structure": "a calculated one from the Alexandria database"}, "values": {"mean_charges_e": {"Y": 1.68, "Sc": 1.54, "Ni": -0.53}, "charges_of_unlike_sites_e": {"Ni1": -0.65, "Ni2": -0.36, "Ni3": -0.56}, "mean_basin_volumes_Å3": {"Y": 13.9, "Sc": 10.7, "Ni": 13.8}}, "ground_state": {"method": "r²SCAN", "program": "our DFT code", "energy_above_hull_meV_per_atom": 0, "magnetic_order": "ferromagnetic"}, "notes_on_the_results": {"notes": ["The remaining notes are on the crystal's structure and ground state.", "DFT often gives a metal weak moments that the real one lacks, so this one's may not be real."]}, "run_times": {"this_property": ["Our DFT code, r²SCAN single point with Bader charges (12 atoms, 500 k-points, spin-polarised): 37 s on 16 vCPUs (AMD EPYC)."]}}